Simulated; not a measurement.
{"material": "amorphous InGaZnO₄", "defect": "interstitial Zn", "method": "These results are calculated by density functional theory, in the hybrid HSE06 unless a key names another functional. The film is modelled by 6 periodic cells, with no surface, which were chosen from 8 for a low energy and a wide gap. First the learned potential PET-MAD-S 1.6 quenched them from the melt at about 60 K/ps, with springs to keep hot anions from pairing. r²SCAN then aged each by keeping whichever of over 100 local disturbances lowered it, and r²SCAN+rVV10 relaxed it to zero stress. Plain r²SCAN then relaxed its atoms once more. Each site is a random hollow of a cell. The film only relaxes about the defect, and isn't melted or annealed with it. The search can move the defect by a bond or more, and to another place at each charge. Our plane-wave PAW DFT code relaxed each charge at fixed volume and spin, first in r²SCAN (500 eV) from distorted starts and from the neighbouring charges' structures, and then in HSE06 (450 eV) from the best of those, at the k-point (¼, ¼, ¼), with Γ too for the band edges. Spin–orbit coupling and zero-point motion are left out. Charged cells have Kumagai and Oba's correction, and vertical levels that of Gake et al., both in our own code, with the film's dielectric constants from perturbation theory in r²SCAN, at Γ in one to three of its cells.", "known_error": "In our tests, mostly on vacancies, H and main-group guests in oxides and nitrides, a site's thermodynamic level in HSE06 moved by 0.05 eV in VASP at the same structures (root mean square), by 0.2 in a cell four times as large, and by 0.2 with 60% more starts, which moved a mean of six sites by 0.1. Most hardly moved, and a few by 1 eV or more. Those starts moved HSE06's vertical levels by 0.4 eV, and formation energies in both HSE06 and r²SCAN by 0.2, apart from two sites in Si₃N₄. Where we compared them, HSE06's gaps of such cells lay from about 1.5 eV under measured ones (SiO₂ and AlN) to about 1 over (Nb₂O₅), so whether a level near an edge is in a real film's gap isn't settled.", "check_against_measurements": "In HSE06, eleven vertical levels in amorphous oxides were 0.9 eV from measured absorption, photoemission and detrapping energies (root mean square), which misses our bar of 0.6, though an absorption also has the attraction that these leave out. The error in a change was 1.2 eV, against 2.1 for predicting none. HSE06's thermodynamic levels in two silicate glasses failed against redox potentials in melts: under 80% of pairs were in order, and changes were worse than predicting none. A melt compensates each charge and these cells don't, and the errors follow the defect's charge, by about 1 eV for each unit.", "definitions": "A level is the Fermi level at which two relaxed charges are equal in energy, whatever barrier lies between them. A vertical level keeps the atoms of its first charge, and has no attraction between electron and hole. Each method's edges are its own highest filled and lowest empty levels of the same cell with nothing added. They can be tail states, and they and the film's own traps can lie on the miscoordinated atoms that a fast quench leaves. U is the level at which a charge gains an electron less that at which it loses one. It is given only at sites where every carrier is on or beside the defect, so its mean needn't be the difference of the mean levels. A carrier counts as spread if under about half of it lies in a sphere of 15 atoms' volume. So small a cell can't hold a shallow, hydrogen-like state. A state with no unpaired electron is spin-restricted. Each method has its own state of each charge, which is the lowest that it found, except that one with a spread carrier has to be 0.7 eV lower to count, and one with a carrier trapped elsewhere 0.5 eV. Charges that weren't tried can be lower, as the film itself can trap further carriers. A bond is any contact within 0.45 Å of the covalent radii's sum that no third atom bridges at over 80°. Formation energies have the Fermi level at the method's own valence edge, and exchange atoms with hcp Zn. They leave out what the glass itself gained, where undoing the defect shows a gain. An atom's spin or share is that in its Voronoi cell.", "charges_tried": ["+2", "+1", "0"], "site": "5 of 6", "place_angstrom": [4.34, 5.8, 1.65], "the_host_cells_atoms_by_number_of_bonds_in_r2scan": {"Ga": {"4": 8, "5": 6, "6": 1}, "In": {"5": 9, "6": 6}, "O": {"3": 26, "4": 33, "5": 1}, "Zn": {"4": 9, "5": 6}}, "structure_before_relaxing_made_from_the_r2scan_host": {"lattice_angstrom": [[10.6, -0.059, 0.395], [-0.066, 11.175, 0.141], [0.393, 0.138, 10.858]], "positions_angstrom": {"Ga1": [1.38, 1.58, 4.5], "Ga2": [7.53, 7.0, 7.79], "Ga3": [9.62, 3.79, 11.62], "Ga4": [6.83, 8.03, 1.94], "Ga5": [9.24, 5.79, 5.77], "Ga6": [1.79, 3.6, 10.09], "Ga7": [7.7, 9.01, 9.91], "Ga8": [8.9, 9.95, 2.84], "Ga9": [10.63, 9.94, 10.48], "Ga10": [6.16, 10.02, 4.34], "Ga11": [10.18, 0.3, 7.82], "Ga12": [4.55, 5.73, 8.02], "Ga13": [0.6, 0.94, 1.08], "Ga14": [3.79, 7.86, 2.95], "Ga15": [2.96, 10.73, 3.1], "In16": [4.74, 8.88, 8.29], "In17": [4.04, 1.18, 6.01], "In18": [5.61, 6.95, 5.17], "In19": [6.97, 5.19, 2.85], "In20": [2.23, 6.42, 6.03], "In21": [8.05, 1.34, 9.71], "In22": [6.56, 4.03, 5.97], "In23": [4.73, 2.64, 8.94], "In24": [10.04, 5.07, 8.82], "In25": [2.7, 0.05, 8.93], "In26": [8.59, 1.82, 3.44], "In27": [10.65, 8.45, 7.77], "In28": [0.81, 7.82, 3.64], "In29": [9.82, 7.12, 0.9], "In30": [0.23, 4.5, 3.02], "O31": [0.6, 2.84, 11.37], "O32": [8.21, 6.08, 9.19], "O33": [2.21, 4.14, 2.46], "O34": [0.51, 6.43, 2.05], "O35": [2.48, 11.25, 4.87], "O36": [0.88, 3.6, 8.49], "O37": [1.32, 8.24, 10.39], "O38": [10.33, 5.34, 10.89], "O39": [8.12, 6.76, 2.06], "O40": [5.58, 7.15, 3.04], "O41": [2.74, 2.77, 5.14], "O42": [0.54, 1.57, 6.31], "O43": [2.83, 6.67, 3.99], "O44": [5.39, 4.55, 9.18], "O45": [3.86, 10.44, 7.25], "O46": [8.47, 1.33, 7.61], "O47": [1.84, 1.09, 2.49], "O48": [6.68, 8.7, 5.5], "O49": [3.15, 2.37, 10.46], "O50": [8.86, 3.96, 2.55], "O51": [7.97, 11.05, 4.67], "O52": [1.2, -0.35, -0.07], "O53": [6.78, 8.56, 8.34], "O54": [3.13, 1.77, 7.86], "O55": [9.65, 8.81, 4.06], "O56": [5.58, 0.54, 4.77], "O57": [8.51, 3.34, 10.25], "O58": [6.19, 5.92, 7.02], "O59": [2.16, 9.14, 2.52], "O60": [5.65, 2.38, 6.96], "O61": [4.06, 10.01, 10.06], "O62": [4.07, 7.58, 6.56], "O63": [4.29, 9.35, 4.07], "O64": [10.51, 2.56, 4.36], "O65": [3.48, 7.29, 1.2], "O66": [7.12, 10.67, 10.28], "O67": [7.86, 2.65, 5.19], "O68": [10.95, 5.73, 5.14], "O69": [5.98, 4.92, 0.96], "O70": [9.68, 0.44, 2.34], "O71": [9.35, 9.18, 1.2], "O72": [4.34, 11.2, 1.99], "O73": [1.4, 8.38, 5.66], "O74": [4.21, 7.08, 9.25], "O75": [0.95, 6.62, 7.83], "O76": [9.0, 7.33, 6.73], "O77": [7.11, 1.85, 1.99], "O78": [5.32, 4.84, 4.45], "O79": [6.61, 8.07, 11.09], "O80": [1.01, 10.21, 8.31], "O81": [9.51, 10.02, 7.08], "O82": [9.87, 11.61, 9.85], "O83": [7.02, 9.69, 2.68], "O84": [9.47, 8.56, 9.65], "O85": [2.6, 5.19, 10.42], "O86": [4.55, 2.83, 2.53], "O87": [6.02, 1.85, 10.33], "O88": [9.13, 4.42, 7.02], "O89": [7.72, 5.6, 4.8], "O90": [3.25, 4.88, 7.04], "Zn91": [2.38, 8.95, 0.52], "Zn92": [7.26, 0.97, 6.08], "Zn93": [7.14, 4.77, 10.0], "Zn94": [3.66, 4.05, 3.83], "Zn95": [3.07, 9.4, 5.75], "Zn96": [8.57, 9.28, 5.63], "Zn97": [1.99, 3.18, 6.99], "Zn98": [5.28, 6.62, 10.97], "Zn99": [5.12, -0.26, 0.12], "Zn100": [5.55, 1.21, 2.92], "Zn101": [2.28, 5.76, 1.36], "Zn102": [5.82, 2.95, 1.01], "Zn103": [2.97, 2.49, 1.53], "Zn104": [9.54, 2.65, 6.36], "Zn105": [2.14, 6.77, 9.43], "Zn106": [4.34, 5.8, 1.65]}}, "gap_in_hse06_ev": 2.5, "gap_in_r2scan_ev": 1.34, "levels": [{"charges": "+2/+1", "above_valence_edge_in_hse06_ev": null, "below_conduction_edge_in_hse06_ev": null, "notes_on_hse06": ["Here there is no value, as a carrier is spread over the cell at charge +1."]}, {"charges": "+1/0", "above_valence_edge_in_hse06_ev": null, "below_conduction_edge_in_hse06_ev": null, "notes_on_hse06": ["Here there is no value, as a carrier is spread over the cell at charge +1 and 0."]}], "states_in_hse06": [{"charge": "+2", "unpaired_electrons": 0, "lowest_of_the_charges_tried_at_fermi_levels": "throughout the gap", "formation_energy_in_r2scan_ev": -3.4, "correction_included_in_hse06_ev": 0.7, "bonds_of_the_added_Zn": "O at 1.93, O at 1.94, O at 2.00, O at 2.17 Å", "Zn_atoms_that_moved_over_1.2_angstrom_and_may_have_moved_the_defect": 2, "other_minima": [{"uncorrected_energy_over_this_in_hse06_ev": 0.29, "unpaired_electrons": 0}], "unpaired_electrons_tried_in_either_method": [0], "starts": {"HSE06": 2, "r²SCAN": 6}, "largest_force_ev_per_angstrom": 0.021, "relaxed_positions_of_atoms_that_moved_over_0.15_angstrom": {"Ga1": [1.38, 1.67, 4.72], "Ga2": [7.63, 6.95, 7.92], "Ga4": [6.74, 7.77, 1.89], "Ga6": [1.8, 3.96, 10.16], "Ga8": [8.77, 9.95, 2.74], "Ga10": [6.04, 10.0, 4.21], "Ga12": [4.58, 5.88, 7.82], "Ga15": [2.97, 10.89, 3.03], "In16": [5.12, 8.81, 7.3], "In18": [5.93, 6.76, 5.0], "In19": [7.03, 4.71, 2.8], "In25": [2.81, -0.22, 8.85], "O31": [0.75, 2.83, 11.29], "O32": [8.33, 6.05, 9.3], "O33": [2.23, 4.31, 2.49], "O34": [0.37, 6.5, 2.13], "O35": [2.5, 11.41, 4.82], "O36": [0.97, 3.72, 8.56], "O38": [10.53, 5.26, 10.89], "O39": [7.95, 6.41, 1.87], "O42": [0.56, 1.64, 6.45], "O43": [2.64, 6.76, 3.82], "O44": [5.35, 4.74, 9.15], "O47": [1.81, 1.04, 2.28], "O48": [6.54, 8.78, 5.58], "O49": [3.44, 3.1, 10.56], "O50": [9.1, 3.89, 2.53], "O51": [7.93, 11.04, 4.45], "O54": [3.2, 1.66, 8.02], "O56": [5.63, 0.48, 4.97], "O57": [8.44, 3.29, 10.43], "O58": [6.35, 5.9, 7.01], "O59": [2.06, 9.31, 2.63], "O61": [4.05, 10.03, 10.31], "O62": [4.24, 7.24, 6.22], "O65": [3.43, 7.56, 1.2], "O69": [5.76, 4.68, 0.98], "O70": [9.5, 0.47, 2.1], "O71": [9.22, 9.09, 1.13], "O72": [4.59, 11.19, 2.21], "O74": [4.11, 7.43, 8.81], "O77": [6.98, 2.48, 2.53], "O78": [5.44, 4.68, 4.43], "O81": [9.59, 10.09, 6.89], "O83": [6.95, 9.43, 2.68], "O84": [9.43, 8.61, 9.5], "O85": [2.66, 5.59, 10.54], "O86": [4.36, 2.72, 2.57], "Zn91": [2.1, 9.14, 0.68], "Zn93": [7.18, 4.88, 10.19], "Zn95": [2.8, 9.62, 5.62], "Zn97": [2.1, 3.2, 7.14], "Zn98": [4.84, 8.16, 10.46], "Zn100": [5.53, 1.4, 3.25], "Zn101": [2.21, 6.09, 1.6], "Zn102": [5.68, 2.7, 1.06], "Zn103": [2.73, 2.59, 1.61], "Zn105": [2.18, 7.06, 9.31], "Zn106": [4.06, 4.84, 0.07]}}, {"charge": "+1", "unpaired_electrons": 1, "carriers": "some spread over the cell", "bonds_of_the_added_Zn": "O at 1.94, O at 1.94, O at 2.00, O at 2.17 Å", "Zn_atoms_that_moved_over_1.2_angstrom_and_may_have_moved_the_defect": 2, "atoms_with_most_spin": [{"atom": "In16", "spin": 0.03, "from_the_added_atom_angstrom": 5.3, "bonds": "O at 2.03, O at 2.03, O at 2.11, O at 2.23, O at 2.29 Å"}], "other_minima": [{"uncorrected_energy_over_this_in_hse06_ev": 0.26, "unpaired_electrons": 1}], "unpaired_electrons_tried_in_either_method": [1], "starts": {"HSE06": 3, "r²SCAN": 17}, "largest_force_ev_per_angstrom": 0.02, "relaxed_positions_of_atoms_that_moved_over_0.15_angstrom": {"Ga1": [1.38, 1.66, 4.72], "Ga2": [7.63, 6.96, 7.92], "Ga4": [6.75, 7.77, 1.89], "Ga6": [1.8, 3.96, 10.16], "Ga8": [8.77, 9.95, 2.75], "Ga10": [6.04, 10.0, 4.21], "Ga12": [4.59, 5.88, 7.82], "Ga13": [0.52, 0.9, 0.96], "Ga15": [2.96, 10.88, 3.03], "In16": [5.12, 8.82, 7.3], "In18": [5.93, 6.76, 5.0], "In19": [7.03, 4.71, 2.8], "In25": [2.82, -0.22, 8.85], "O31": [0.75, 2.83, 11.29], "O32": [8.33, 6.06, 9.3], "O33": [2.22, 4.31, 2.49], "O34": [0.37, 6.5, 2.13], "O35": [2.49, 11.4, 4.82], "O36": [0.97, 3.71, 8.56], "O38": [10.53, 5.26, 10.89], "O39": [7.96, 6.42, 1.87], "O42": [0.56, 1.64, 6.45], "O43": [2.64, 6.75, 3.82], "O44": [5.36, 4.74, 9.16], "O47": [1.81, 1.03, 2.28], "O48": [6.54, 8.78, 5.58], "O49": [3.44, 3.11, 10.56], "O50": [9.1, 3.88, 2.53], "O51": [7.93, 11.03, 4.45], "O54": [3.19, 1.67, 8.03], "O56": [5.63, 0.48, 4.96], "O57": [8.45, 3.29, 10.42], "O58": [6.36, 5.9, 7.02], "O59": [2.05, 9.31, 2.63], "O61": [4.06, 10.03, 10.32], "O62": [4.24, 7.24, 6.22], "O65": [3.43, 7.56, 1.2], "O69": [5.76, 4.68, 0.98], "O70": [9.5, 0.46, 2.1], "O71": [9.22, 9.09, 1.13], "O72": [4.59, 11.2, 2.22], "O74": [4.12, 7.43, 8.81], "O77": [6.98, 2.47, 2.52], "O78": [5.44, 4.68, 4.43], "O81": [9.6, 10.09, 6.89], "O83": [6.95, 9.43, 2.67], "O84": [9.44, 8.61, 9.51], "O85": [2.66, 5.59, 10.53], "O86": [4.36, 2.73, 2.57], "Zn91": [2.11, 9.13, 0.68], "Zn93": [7.18, 4.88, 10.19], "Zn95": [2.8, 9.62, 5.62], "Zn97": [2.11, 3.2, 7.14], "Zn98": [4.85, 8.16, 10.46], "Zn100": [5.52, 1.4, 3.26], "Zn101": [2.21, 6.09, 1.6], "Zn102": [5.68, 2.71, 1.06], "Zn103": [2.74, 2.59, 1.61], "Zn105": [2.18, 7.06, 9.3], "Zn106": [4.06, 4.85, 0.07]}}, {"charge": "0", "unpaired_electrons": 0, "carriers": "some spread over the cell", "bonds_of_the_added_Zn": "O at 1.94, O at 1.94, O at 2.00, O at 2.17 Å", "Zn_atoms_that_moved_over_1.2_angstrom_and_may_have_moved_the_defect": 2, "other_minima": [{"uncorrected_energy_over_this_in_hse06_ev": 0.23, "unpaired_electrons": 0}], "unpaired_electrons_tried_in_either_method": [0, 2], "starts": {"HSE06": 2, "r²SCAN": 30}, "largest_force_ev_per_angstrom": 0.019, "relaxed_positions_of_atoms_that_moved_over_0.15_angstrom": {"Ga1": [1.37, 1.66, 4.72], "Ga2": [7.64, 6.97, 7.93], "Ga4": [6.75, 7.76, 1.89], "Ga6": [1.81, 3.95, 10.16], "Ga8": [8.77, 9.94, 2.75], "Ga10": [6.05, 10.0, 4.21], "Ga12": [4.59, 5.88, 7.82], "Ga13": [0.52, 0.9, 0.96], "Ga15": [2.96, 10.88, 3.03], "In16": [5.13, 8.83, 7.3], "In18": [5.94, 6.76, 5.0], "In19": [7.03, 4.71, 2.8], "In25": [2.82, -0.22, 8.85], "O31": [0.75, 2.82, 11.28], "O32": [8.34, 6.06, 9.31], "O33": [2.22, 4.3, 2.49], "O34": [0.37, 6.5, 2.12], "O35": [2.48, 11.39, 4.81], "O38": [10.54, 5.26, 10.89], "O39": [7.97, 6.42, 1.87], "O42": [0.56, 1.64, 6.45], "O43": [2.64, 6.75, 3.81], "O44": [5.37, 4.73, 9.16], "O47": [1.81, 1.03, 2.27], "O48": [6.55, 8.78, 5.57], "O49": [3.44, 3.11, 10.57], "O50": [9.1, 3.88, 2.53], "O51": [7.93, 11.03, 4.44], "O54": [3.19, 1.67, 8.03], "O56": [5.63, 0.47, 4.95], "O57": [8.45, 3.29, 10.41], "O58": [6.36, 5.91, 7.02], "O59": [2.05, 9.31, 2.62], "O61": [4.06, 10.02, 10.33], "O62": [4.24, 7.24, 6.22], "O65": [3.43, 7.55, 1.2], "O66": [7.17, 10.72, 10.42], "O69": [5.77, 4.69, 0.98], "O70": [9.5, 0.46, 2.09], "O71": [9.23, 9.09, 1.13], "O72": [4.58, 11.2, 2.21], "O74": [4.13, 7.43, 8.81], "O77": [6.98, 2.46, 2.52], "O78": [5.44, 4.68, 4.43], "O81": [9.62, 10.09, 6.89], "O83": [6.95, 9.43, 2.66], "O84": [9.44, 8.61, 9.51], "O85": [2.66, 5.59, 10.53], "O86": [4.36, 2.74, 2.57], "Zn91": [2.12, 9.13, 0.67], "Zn93": [7.18, 4.87, 10.18], "Zn95": [2.81, 9.61, 5.62], "Zn97": [2.11, 3.2, 7.14], "Zn98": [4.85, 8.16, 10.46], "Zn100": [5.52, 1.4, 3.25], "Zn101": [2.21, 6.08, 1.59], "Zn102": [5.68, 2.71, 1.06], "Zn103": [2.74, 2.59, 1.61], "Zn105": [2.19, 7.06, 9.3], "Zn106": [4.06, 4.85, 0.06]}}]}